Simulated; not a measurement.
{"formula": "Fe3PdP4", "space_group": "Pm", "property": "relaxed structure and formation energy", "method": {"name": "r²SCAN", "program": "dft", "known_error": "On magnetic metals in our tests, it missed measured formation enthalpies by 0.08 eV per atom and volumes by 2% on average. Its competing phases and elements may have used any of our builds. Put on one zero, their energies agreed within 0.13 meV per atom in nine of ten, but about one magnetic run in fifty ended in another state."}, "notes": ["A learned potential took the relaxation's first steps, and DFT finished it. No distortion of lower symmetry was looked for, except any that an order of spins or orbitals brings, so the crystal may be unstable against one.", "The hull is built from a list of measured and predicted phases of these elements, in the same method. Most of those were relaxed by a learned potential and then loosely by DFT, which in a few left the potential's cell as it was.", "In our tests the cohesive energies of 22 transition metals missed by 0.4 eV per atom on average, and a compound carries its elements' errors in proportion.", "The states at the Fermi level are averaged over about 0.1 eV.", "A label such as Fe1 counts that element's sites, in the structure's order.", "Our list of phases has no other structure of this formula, so none was compared.", "r²SCAN puts the magnetic metals Cr, Fe and Co too low in energy beside many of their compounds, so one that has been made can seem unstable, most of all where that element is among its competing phases. In our tests, the formation energies of CoSb, Co₂P, Zr₂Co, HfCo₂, FeGe, FeSi and Cr₃Si lay about 0.1 to 0.2 eV per atom above measured ones, but those of Pt's alloys with Cr or Fe (CrPt₃, FePt, FePt₃ and Fe₃Pt) lay about as far below.", "r²SCAN can give a metal moments that are too large, or that the real one lacks, and can choose the wrong order."], "caution": "Some of these results are doubtful; see the notes after them.", "values": {"formation_energy_eV_per_atom": -0.356, "energy_above_hull_meV_per_atom": 107, "cohesive_energy_eV_per_atom": 4.31, "band_gap_eV": 0.0, "states_at_fermi_level_per_eV_per_atom": 0.17, "unenhanced_sommerfeld_coefficient_mJ_per_K2_per_mol_of_atoms": 0.4, "density_g_per_cm3": 6.81, "volume_Å3_per_atom": 12.12, "magnetic_order": "ferromagnetic", "kind_of_order_is_decided_in_this_method": false, "net_moment_μB_per_formula_unit": 0.48, "dimensions_of_bonding": 3, "is_polar": true, "nearest_neighbours_Å": {"Fe–P": 2.14, "Pd–P": 2.31}, "neighbours": {"Fe1": "6 P (3 at 2.28, 1 at 2.36 and 2 at 2.48 Å), 2 Fe at 2.61 and 2.64 Å and 2 Pd at 2.85 Å [FeP₆ octahedron, angles 79 to 107°]", "Fe2": "6 P at 2.14 to 2.29 Å and 4 Fe (1 at 2.61, 1 at 2.64 and 2 at 2.80 Å) [FeP₆ octahedron, angles 70 to 104°]", "Fe3": "6 P at 2.22 to 2.44 Å, 2 Pd at 2.65 and 2.67 Å and 2 Fe at 2.80 Å [FeP₆ octahedron, uneven bonds, angles 66 to 101°]", "Pd": "6 P at 2.31 to 2.51 Å and 4 Fe (1 at 2.65, 1 at 2.67 and 2 at 2.85 Å) [PdP₆ octahedron, angles 72 to 108°]", "P1": "4 Fe (1 at 2.26, 2 at 2.28 and 1 at 2.36 Å), 2 Pd at 2.50 Å and 2 P at 2.57 Å", "P2": "4 Fe (1 at 2.14, 1 at 2.28 and 2 at 2.30 Å) and 2 Pd at 2.44 Å", "P3": "5 Fe (1 at 2.22, 2 at 2.28 and 2 at 2.29 Å) and 1 Pd at 2.51 Å", "P4": "5 Fe (2 at 2.21, 1 at 2.44 and 2 at 2.48 Å), 1 Pd at 2.31 Å and 2 P at 2.57 Å"}, "shortest_distances_of_other_pairs_Å": {"Pd–Pd": 3.28}, "lowest_mixture_of_other_formulas": [{"formula": "FeP", "space_group": "Pnma", "share_of_atoms": 0.75, "formation_energy_eV_per_atom": -0.45, "structure_is_from": "the Materials Project"}, {"formula": "PdP2", "space_group": "C2/c", "share_of_atoms": 0.15, "formation_energy_eV_per_atom": -0.497, "structure_is_from": "the Materials Project"}, {"formula": "Pd3P", "space_group": "Pnma", "share_of_atoms": 0.1, "formation_energy_eV_per_atom": -0.509, "structure_is_from": "the Materials Project"}], "energy_above_that_mixture_meV_per_atom": 107}, "structure": {"cell": {"a": 5.165, "b": 3.283, "c": 5.719, "beta": 91.09}, "sites": [["Fe", "1a", 0, 0, 0], ["Fe", "1a", 0.4955, 0, 0.9188], ["Fe", "1b", 0.4994, 0.5, 0.5213], ["Pd", "1b", 0.9986, 0.5, 0.4077], ["P", "1a", 0.3357, 0, 0.2846], ["P", "1a", 0.7795, 0, 0.6512], ["P", "1b", 0.2123, 0.5, 0.8046], ["P", "1b", 0.6717, 0.5, 0.1261]], "relaxed_in": "r²SCAN", "before_relaxation": {"source": "a guess, made by putting other elements into another crystal's structure, and relaxing or resizing it with learned potentials", "space_group": "Pm", "cell": {"a": 5.141, "b": 3.284, "c": 5.691, "beta": 90.84}, "sites": [["Fe", "1a", 0, 0, 0], ["Fe", "1a", 0.4922, 0, 0.9211], ["Fe", "1b", 0.4924, 0.5, 0.5206], ["Pd", "1b", 0.9937, 0.5, 0.4077], ["P", "1a", 0.3305, 0, 0.2846], ["P", "1a", 0.7778, 0, 0.6527], ["P", "1b", 0.2008, 0.5, 0.81], ["P", "1b", 0.6696, 0.5, 0.1227]]}}, "notes_on_the_results": {"notes": ["Through its 6 P, Fe1 shares faces with 2 Fe, edges with 2 Fe and 4 Pd, and corners with 12 Fe (Fe–P–Fe 122 to 134°). Through its 6 P, Fe2 shares faces with 2 Fe, edges with 6 Fe, and corners with 4 Fe (Fe–P–Fe 128 to 134°) and 8 Pd. Through its 6 P, Fe3 shares faces with 2 Pd, edges with 6 Fe, and corners with 8 Fe (Fe–P–Fe 122 to 134°) and 4 Pd. Through its 6 P, Pd shares faces with 2 Fe, edges with 4 Fe and 2 Pd, and corners with 12 Fe.", "The formation energy is relative to ferromagnetic bcc Fe, fcc Pd (ferromagnetic in r²SCAN, unlike the real metal; the moments lower that metal by about 10 meV per Pd atom) and black P (measured enthalpies usually start from red P or else from white P, which lies higher).", "The relaxed crystal is itself among the listed phases, one built by analogy with a form of Fe₃NiP₄.", "The magnetic order is undecided, since the lowest states are too close to rank with confidence.", "Its electrons could fill whole bands, but these overlap the next by at least 1.29 eV."]}, "run_times": {"relaxation_and_ground_state": ["The learned potential PET-OMat, first guess at the structure, which DFT may not use (8 atoms): 7 s on 4 vCPUs (AMD EPYC).", "r²SCAN single point (8 atoms, 90 k-points, spin-polarised): 2.4 min on 4 vCPUs (AMD EPYC).", "r²SCAN single point, 2 runs (16 atoms, 245 k-points, spin-polarised, light settings): 7.3 to 7.5 min each on 16 vCPUs (AMD EPYC).", "r²SCAN relaxation, 8 runs: from 10 s (8 atoms, 400 k-points, 6 steps) to 60 s (16 atoms, 192 k-points, spin-polarised, 7 steps) on 16 vCPUs (AMD EPYC), summing to 4.8 min.", "r²SCAN single point (8 atoms, 450 k-points, light settings): 10 s on 4 vCPUs (AMD EPYC).", "r²SCAN single point, 40 runs: from 8 s (8 atoms, 450 k-points, spin-polarised, light settings) to 2.1 min (16 atoms, 240 k-points, spin-polarised, light settings) on 16 vCPUs, summing to 20 min.", "r²SCAN relaxation, with its SCF unconverged (8 atoms, 336 k-points, spin-polarised): 87 s on 16 vCPUs (AMD EPYC).", "r²SCAN relaxation (8 atoms, 336 k-points, spin-polarised, 13 steps): 13 min on 16 vCPUs (AMD EPYC).", "r²SCAN single point with band energies (8 atoms, 960 k-points, bands at 572 k-points, spin-polarised): 43 s on 16 vCPUs (AMD EPYC).", "Together these used 15 vCPU-hours."]}}